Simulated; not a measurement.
{"material": "amorphous Si₈₇P₁₃ oxide", "nominal_atomic_percent": {"O": 67.37, "P": 4.24, "Si": 28.38}, "how_its_cells_were_made": "The learned potential PET-MAD-S 1.6 cooled 6 melts of about 98 atoms (starting temperature 4200 to 4500 K) at 92 to 99 K/ps, with its pressure corrected to DFT's, to 45% of their starting temperature, and then to 300 K in a few ps. VASP, in r²SCAN+rVV10 without spin, then relaxed each glass's atoms and volume at 0 K. Springs kept the hot anions from pairing. So fast a quench leaves more disorder than a real glass has, and the composition may really crystallise or unmix.", "cell": "Number 1 of 6. One cell's values scatter about the glass's.", "atoms_in_the_cell": {"O": 66, "P": 4, "Si": 28}, "structure": {"method": "A learned potential's quench, last relaxed in r²SCAN+rVV10 by our DFT code.", "cubic_cell_side_angstrom": 11.183, "positions_angstrom": {"O": [[5.96, 10.57, 4.76], [7.9, 10.39, 10.63], [3.85, 6.9, 2.11], [5.57, 8.49, 3.13], [8.15, 1.59, 2.4], [0.97, 7.11, 4.26], [3.47, 10.82, 2.1], [3.21, 3.79, 7.34], [5.95, 1.27, 6.7], [3.77, 7.58, 9.79], [7.41, 6.8, 9.85], [5.89, 6.92, 7.71], [1.58, 9.06, 2.77], [7.01, 4.7, 8.43], [8.09, 5.45, 0.85], [6.9, 3.73, 10.98], [2.49, 5.86, 0.04], [3.82, 6.33, 6.56], [5.03, 3.07, 9.45], [1.79, 0.24, 4.09], [0.86, 0.11, 8.97], [8.13, 8.08, 0.73], [9.27, 11.11, 4.18], [10.73, 0.14, 6.25], [5.73, 0.56, 9.95], [6.3, 6.37, 2.08], [0.05, 3.87, 3.24], [4.87, 4.87, 0.78], [6.03, 5.79, 5.39], [9.96, 6.76, 10.56], [6.49, 2.01, 4.29], [10.3, 9.34, 11.08], [10.59, 0.89, 1.99], [10.64, 2.75, 5.61], [10.26, 5.34, 5.11], [4.09, 1.18, 4.89], [1.12, 7.82, 10.03], [10.37, 1.9, 8.2], [10.09, 8.58, 8.64], [8.51, 1.49, 6.48], [1.41, 2.6, 8.83], [7.42, 10.88, 8.14], [0.01, 9.34, 4.59], [2.01, 1.66, 6.38], [1.5, 5.34, 6.1], [10.49, 7.96, 2.52], [9.17, 9.16, 6.19], [3.55, 9.52, 4.4], [3.57, 9.94, 10.82], [8.68, 3.53, 4.05], [1.36, 2.53, 1.45], [6.65, 3.78, 2.39], [3.64, 1.37, 11.13], [3.61, 1.29, 8.44], [1.44, 0.06, 0.59], [5.27, 8.2, 5.77], [10.97, 7.3, 6.62], [11.01, 1.79, 10.61], [2.53, 4.68, 2.31], [2.2, 5.88, 8.59], [7.43, 2.25, 8.76], [8.49, 6.84, 7.43], [5.32, 8.29, 0.69], [2.26, 2.8, 4.0], [8.7, 10.27, 1.87], [5.79, 9.23, 9.5]], "P": [[0.36, 8.33, 3.45], [5.32, 6.71, 6.27], [5.3, 7.47, 2.01], [0.35, 1.46, 9.16]], "Si": [[5.65, 0.97, 5.14], [6.57, 4.76, 1.1], [7.48, 2.77, 3.28], [10.18, 3.85, 4.48], [10.03, 10.22, 5.3], [7.26, 6.29, 8.35], [8.43, 6.71, 11.13], [2.7, 5.32, 7.17], [10.11, 1.59, 6.6], [9.63, 7.97, 7.22], [0.47, 1.31, 0.87], [3.05, 11.16, 0.55], [5.11, 9.22, 4.53], [6.61, 3.48, 9.44], [2.36, 6.79, 9.91], [4.6, 8.76, 10.47], [8.79, 9.51, 0.48], [6.74, 10.54, 9.56], [4.5, 1.58, 9.76], [2.58, 10.23, 3.33], [0.32, 6.27, 5.52], [2.52, 1.48, 4.86], [7.33, 1.21, 7.54], [10.72, 8.13, 10.08], [1.53, 3.48, 2.74], [9.18, 0.39, 2.63], [3.46, 5.48, 1.27], [2.61, 2.33, 7.72]]}}, "density": {"method": "The volume that VASP's r²SCAN+rVV10 gave after the learned potential's quench.", "known_error": "It was 4% from the measured density (root mean square) in 45 oxide glasses and dense films.", "g_per_cm3": 2.33}, "thermal_conductivity": {"method": "Calculated by the harmonic theory of Allen and Feldman, in r²SCAN+rVV10 without spin, by our plane-wave PAW DFT code. That relaxed the cell's atoms again at its volume, to 0.003 eV/Å, and found its force constants by perturbation theory, at 500 eV and Γ. They were interpolated to 4×4×4 wavevectors, with the long-ranged forces of the Born charges. A mode's diffusivity sums its couplings to the others by the heat flux, and we gave that sum's delta function a Gaussian's standard deviation of 1.6 meV, which is four spacings of the lower half of the modes. The modes have Bose–Einstein statistics, and the structure is frozen at every temperature. Anharmonicity, the long free paths of sound waves, any electrons' heat and a film's interfaces are left out.", "known_error": "It usually reads low, and it failed its check on films. For about 55 bulk oxide glasses at room temperature, it gave a median 0.8 of the measured value, and 0.65 to 1.1 for eight in ten. About a quarter of those were measured as diffusivities, which we multiplied by our own heat capacities. For 19 oxide and nitride films the median was 0.8 too, but that range was 0.5 to 1.6, and it predicted the changes between one laboratory's films no better than assuming none. In–Zn and In–Ga–Zn oxides read 0.45 to 0.75, and no oxide of Hf or Zr could be checked. Other temperatures are nearly unchecked, and the cold values can be much lower still, as Si₃N₄'s was at 100 K.", "at_300_k_w_per_m_k": 0.994, "along_x_y_and_z_at_300_k_w_per_m_k": [0.942, 1.0, 1.04], "by_temperature_w_per_m_k": {"100 K": 0.492, "150 K": 0.687, "200 K": 0.822, "250 K": 0.92, "300 K": 0.994, "400 K": 1.09, "500 K": 1.16, "600 K": 1.2}}, "dielectric_response": {"method": "Perturbation theory in r²SCAN+rVV10 by our DFT code, on a shifted 2×2×2 mesh, with the ions' part from the harmonic modes at Γ. One soft mode can dominate that part in a cell.", "known_error": "These weren't themselves checked against measurements. In 356 oxide cells both constants were a median 2% above those of a method in VASP, whose static constant erred by about 25% against measured oxides. That one was 1.6 to 1.8 times too high for five of nine films with much La or Zr, and only 0.4 to 0.6 of the four highest measured constants, those of Nb₂O₅, SrTa₂O₆, LaLuO₃ and a bismuth borate.", "electronic_dielectric_constant": 2.21, "static_dielectric_constant": 4.11, "mean_born_charges_e": {"O": -1.61, "P": 3.4, "Si": 3.3}}, "run_times": ["r²SCAN+rVV10 relaxation, perturbation theory with a field and Allen–Feldman sums in our DFT code (98 atoms): 385 s on 16 vCPUs (AMD EPYC)."]}